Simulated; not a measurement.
{"formula": "Ag3TeS3", "space_group": "P2_1/m", "property": "plasma frequency and Fermi velocity", "method": {"name": "r²SCAN", "program": "The DFT code and BoltzTraP2 26.3.1", "known_error": "In our tests on 28 metals, its plasma frequencies missed the measured ones by 13% in the median and were mostly too high, most of all in the magnets Fe and FeSn, at 1.7 and 2.6 times the measured."}, "notes": ["BoltzTraP2 interpolated the bands from 469 irreducible k-points. The sums over the Fermi surface are at 300 K, without spin–orbit coupling. The plasma frequency is Drude's, unscreened. All electrons are taken to have one mean free path λ, which isn't calculated. Correlations that make electrons heavier are left out."], "caution": "Some of these results are doubtful; see the notes after them.", "structure": {"cell": {"a": 8.118, "b": 4.85, "c": 8.375, "beta": 97.95}, "sites": [["Ag", "2e", 0.0534, 0.25, 0.1748], ["Ag", "2e", 0.1488, 0.25, 0.6069], ["Ag", "2e", 0.6688, 0.25, 0.1023], ["Te", "2e", 0.6152, 0.25, 0.6361], ["S", "2e", 0.3988, 0.25, 0.8183], ["S", "2e", 0.8446, 0.25, 0.8654], ["S", "2e", 0.8841, 0.25, 0.4142]], "relaxed_in": "r²SCAN", "starting_structure": "a calculated one from the Alexandria database"}, "values": {"plasma_frequency_eV": 2.3, "rms_fermi_velocity_1e5_m_per_s": 4.16, "resistivity_times_mean_free_path_1e-16_ohm_m2": 44.9, "lowest_plasma_frequency_eV": 0.59, "highest_plasma_frequency_eV": 3.78, "resistivity_times_mean_free_path_along_best_axis_1e-16_ohm_m2": 18.1, "resistivity_times_mean_free_path_along_worst_axis_1e-16_ohm_m2": 402}, "ground_state": {"method": "r²SCAN", "program": "dft", "energy_above_hull_meV_per_atom": 87, "magnetic_order": "none"}, "notes_on_the_results": {"notes": ["The plasma frequency is 3.78 eV along b, 1.10 at 15° from [101] and 0.59 at 17° from [10−1], with a root mean square of 2.30. On their own k-mesh, these sums have 0.27 states per eV and atom at the Fermi level.", "The resistivity times λ is 18.1 × 10⁻¹⁶ Ω m² along b, 108 at 13° from the normal to the ab plane and 402 at 13° from a, with a harmonic mean of 44.9.", "Its free electrons move almost only along one direction. Such a metal often opens a gap by a Peierls distortion, which needs a larger cell or less symmetry than the relaxation allows."]}, "run_times": {"this_property": ["r²SCAN single point with band energies, 5 runs (14 atoms, 144 k-points): from 16 s (bands at 185 k-points) to 30 s (bands at 469 k-points) on 16 vCPUs (AMD EPYC), summing to 2.0 min.", "BoltzTraP2, band interpolation and Boltzmann transport, 3 runs (14 atoms, 4 bands): from 3 s (72 irreducible k-points) to 3 s (469 irreducible k-points) on 4 vCPUs (AMD EPYC), summing to 9 s.", "Together these used 32 vCPU-minutes."]}}